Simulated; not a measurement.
{"formula": "RbSnPO4", "space_group": "P2_1/m", "property": "electric field gradients and quadrupole couplings", "method": {"name": "r²SCAN", "program": "dft", "known_error": "In our tests on 74 crystals, 83 quadrupole couplings of various elements lay typically 10% from the measured ones, and within 25% four times in five, though small ones can be far off."}, "notes": ["The gradients are for atoms at rest. Vzz is the tensor's principal value of largest size. A coupling is the size of eQVzz/h, for the isotope's tabulated quadrupole moment Q (Stone, IAEA, INDC(NDS)-0833, 2021). A site's number counts its element's sites in the structure's order.", "Spin–orbit coupling is left out, which can move the gradients at and beside Sn. In our tests it moved some heavy elements' by next to nothing, and Bi's in Bi₂Se₃ by over half.", "The remaining notes are on the crystal's structure and ground state.", "The gap in r²SCAN is typically 20 to 30% too narrow, by our tests."], "caution": "Some of these results are doubtful; see the notes after them.", "structure": {"cell": {"a": 6.915, "b": 5.461, "c": 7.969, "beta": 114.12}, "sites": [["Rb", "2e", 0.2353, 0.25, 0.0223], ["Sn", "2e", 0.2847, 0.25, 0.5414], ["P", "2e", 0.8011, 0.25, 0.2822], ["O", "2e", 0.9102, 0.25, 0.1524], ["O", "2e", 0.9601, 0.25, 0.4883], ["O", "4f", 0.3429, 0.5193, 0.7488]], "relaxed_in": "r²SCAN", "starting_structure": "a guess, made by putting other elements into another crystal's structure, and relaxing or resizing it with learned potentials"}, "values": {"sites": {"Rb": {"Vzz_1e21_V_per_m2": -3.14, "asymmetry": 0.83, "Vzz_axis": "towards a neighbouring O", "isotope": "87Rb", "quadrupole_coupling_size_MHz": 10.1, "highest_NQR_line_MHz": 5.63}, "Sn": {"Vzz_1e21_V_per_m2": -26.6, "asymmetry": 0.03}, "P": {"Vzz_1e21_V_per_m2": -2.92, "asymmetry": 0.17}, "O1": {"Vzz_1e21_V_per_m2": 7.56, "asymmetry": 0.11, "isotope": "17O", "quadrupole_coupling_size_MHz": 4.68, "highest_NQR_line_MHz": 1.4}, "O2": {"Vzz_1e21_V_per_m2": 8.93, "asymmetry": 0.81, "isotope": "17O", "quadrupole_coupling_size_MHz": 5.53, "highest_NQR_line_MHz": 1.51}, "O3": {"Vzz_1e21_V_per_m2": 9.33, "asymmetry": 0.5, "isotope": "17O", "quadrupole_coupling_size_MHz": 5.78, "highest_NQR_line_MHz": 1.66}}}, "ground_state": {"method": "r²SCAN", "program": "dft", "energy_above_hull_meV_per_atom": 0, "magnetic_order": "none"}, "notes_on_the_results": {"notes": ["Where the asymmetry is near 1, Vzz's sign and axis say little."]}, "run_times": {"this_property": ["r²SCAN single point with electric field gradients (14 atoms, 144 k-points): 15 s on 4 vCPUs (AMD EPYC)."]}}